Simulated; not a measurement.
{"formula": "In2GaBi", "space_group": "P4/mmm", "property": "relaxed structure and formation energy", "method": {"name": "r²SCAN+rVV10", "program": "dft"}, "notes": ["A learned potential took the relaxation's first steps, and DFT finished it. No distortion of lower symmetry was looked for, except any that an order of spins or orbitals brings, so the crystal may be unstable against one.", "The values with spin–orbit coupling rest on a further run, with no atom moved. All the others leave it out.", "The hull is built from a list of measured and predicted phases of these elements, in the same method. Most of those were relaxed by a learned potential and then loosely by DFT, which in a few left the potential's cell as it was.", "Without spin–orbit coupling, which lowers free atoms of Tl, Pb, Bi and Po, the cohesive energy is too high.", "The states at the Fermi level are averaged over about 0.1 eV.", "The formation energy is relative to fcc In, α-Ga and rhombohedral Bi.", "Our list of phases has no other structure of this formula, so none was compared."], "caution": "Some of these results are doubtful; see the notes after them.", "values": {"formation_energy_eV_per_atom": 0.097, "energy_above_hull_meV_per_atom": 117, "cohesive_energy_eV_per_atom": 2.62, "band_gap_eV": 0.0, "states_at_fermi_level_per_eV_per_atom": 0.42, "unenhanced_sommerfeld_coefficient_mJ_per_K2_per_mol_of_atoms": 1.0, "density_g_per_cm3": 8.34, "volume_Å3_per_atom": 25.29, "magnetic_order": "none", "formation_energy_with_spin_orbit_eV_per_atom": 0.096, "band_gap_with_spin_orbit_eV": 0.0, "states_at_fermi_level_with_spin_orbit_per_eV_per_atom": 0.41, "dimensions_of_bonding": 3, "is_polar": false, "nearest_neighbours_Å": {"In–Ga": 3.06, "In–Bi": 3.4}, "neighbours": {"In": "4 Ga at 3.06 Å, 4 Bi at 3.40 Å and 5 In (4 at 3.50 and 1 at 3.59 Å)", "Ga": "8 In at 3.06 Å", "Bi": "8 In at 3.40 Å and 4 Bi at 3.50 Å [cuboctahedron]"}, "shortest_distances_of_other_pairs_Å": {"Ga–Ga": 3.5}, "lowest_mixture_of_other_formulas": [{"formula": "InBi", "space_group": "F-43m", "share_of_atoms": 0.5, "formation_energy_eV_per_atom": -0.04, "structure_is_from": "the Materials Project"}, {"formula": "Ga", "share_of_atoms": 0.25}, {"formula": "In", "share_of_atoms": 0.25}], "energy_above_that_mixture_meV_per_atom": 117}, "structure": {"cell": {"a": 3.499, "c": 8.264}, "sites": [["In", "2g", 0, 0, 0.2171], ["Ga", "1c", 0.5, 0.5, 0], ["Bi", "1d", 0.5, 0.5, 0.5]], "relaxed_in": "r²SCAN+rVV10", "before_relaxation": {"source": "a calculated one from the Alexandria database", "space_group": "P4/mmm", "cell": {"a": 3.845, "c": 7.254}, "sites": [["In", "2g", 0, 0, 0.2272], ["Ga", "1c", 0.5, 0.5, 0], ["Bi", "1d", 0.5, 0.5, 0.5]]}}, "notes_on_the_results": {"notes": ["The crystal's relaxation moved far from the starting structure.", "The InBi in the mixture lies 13 meV per atom below a measured form, which is in space group P4/nmm (COD 9008957).", "No lower state came from starting with parallel or opposed spins."], "on_the_method": {"known_error": "On compounds with a large volume per atom in our tests, it missed measured formation enthalpies by 0.06 eV per atom and volumes by 1.7% on average. Its competing phases and elements may have used any of our builds. Put on one zero, their energies agreed within 0.13 meV per atom in nine of ten, but about one magnetic run in fifty ended in another state."}}, "run_times": {"relaxation_and_ground_state": ["The learned potential PET-MAD, first guess at the structure, which DFT may not use (4 atoms): 11 s on 4 vCPUs (AMD EPYC).", "r²SCAN+rVV10 single point, 11 runs: from 7 s (4 atoms, 384 k-points, light settings) to 24 s (8 atoms, 192 k-points, spin-polarised, light settings) on 4 vCPUs (Intel Xeon), summing to 2.3 min.", "r²SCAN+rVV10 relaxation (4 atoms, 384 k-points, 10 steps): 40 s on 4 vCPUs (Intel Xeon).", "r²SCAN+rVV10 relaxation (4 atoms, 2,028 k-points, 10 steps): 23 s on 16 vCPUs (Intel Xeon).", "r²SCAN+rVV10 single point with band energies (4 atoms, 432 k-points, bands at 205 k-points): 22 s on 4 vCPUs (Intel Xeon).", "r²SCAN+rVV10 single point with density of states (4 atoms, 1,600 k-points): 26 s on 4 vCPUs (Intel Xeon).", "r²SCAN+rVV10+SOC single point with density of states (4 atoms, 1,600 k-points): 25 s on 16 vCPUs (Intel Xeon).", "Together these used 28 vCPU-minutes."]}}